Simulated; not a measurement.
{"material": "amorphous Hf₀.₈Mg₀.₂O₁.₈ on Si", "family": "amorphous insulators on silicon, germanium and other cubic channels", "design": {"channel": "Si", "host": "Hf", "guest": "Mg", "share": 0.2, "nitrogen": 0}, "what": "one periodic stack of amorphous Hf₀.₈Mg₀.₂O₁.₈ and Si(001), with two interfaces", "formula": "Hf32Mg8O88Si88", "method": "A stack is periodic, with two abrupt interfaces on Si(001), and has no native oxide, interlayer, hydrogen or fixed charge. The insulator has just enough extra anions to take the electrons of the faces' cut bonds. The insulator was melted and quenched between the faces by the learned potential PET-MAD, with every mass set to 25 u, under restraints that keep the channel whole, its back bonds free of anions, the anions apart and the film unpolarised. Then r²SCAN relaxed it for up to about eight steps at one k-point, with the channel's inner planes held, and lined up the two sides by the potentials at their atoms. The insulator's edges are medians over 6 cells of the glass alone, which PET-MAD quenched and r²SCAN relaxed. They are from PBE0 with 1/ε∞ of exact exchange, in one snapshot of PET-MAD's zero-point and 300 K vibrations. The channel's edges are HSE06's at r²SCAN's lattice, with the valence edge raised as spin–orbit coupling raises r²SCAN's. The code is our DFT code, but for the channel's lattice and spin–orbit shift and the glass's ε∞, which are VASP's.", "check_against_measurements": {"summary": "This method failed its check, against internal photoemission from one group on 12 channels and photoemission from seven groups on silicon. Between channels, a change in the insulator's conduction edge over the channel's valence edge was 0.68 eV off (root mean square), where 0.5 was allowed and predicting no change gives 0.70. A change of insulator was 0.69 eV off for electrons, against 0.64, and 0.87 for holes, against 0.92. Without silica, both were about twice as far off as predicting no change. Against internal photoemission, the conduction edges of insulators other than silica lay 0.5 eV too low on silicon, on average, and 0.5 eV too high on germanium. Barriers for holes were 0.7 eV too high on average, and Al₂O₃'s and HfO₂'s on silicon 0.9 to 2.3 eV too high. Nine of the alloy channels weren't compared, SiGe among them. The channel's gap, which the barrier for electrons subtracts, is unchecked, as are the density, the permittivity and the bonds.", "properties": {}}, "caveats": ["The potential feels no long-range field, and it sets where the ions near the interface end up, and so the interface's dipole. Melting eight pairs again in r²SCAN moved their mean barriers by up to 0.7 eV, and the standard errors leave that out.", "A stack has a gap if r²SCAN gives it over 0.3 eV at its one k-point. The others are averaged in, and the mean is unsound if they are the majority.", "By our own rule, a cell is partly crystallised if its cations' strongest Bragg peak is over half a perfect crystal's. Glassy ones have 0.15 to 0.4 of it, and some lie between.", "The hybrid's gaps of these glasses can miss those of real films by about 2 eV either way. Silica's is 9.9 eV against a measured 8.9 (Afanas'ev and Stesmans, 2000)."], "against_photoemission": "This very pair wasn't compared. In the check's HfO₂ on Si, the insulator's conduction edge over the channel's valence edge is 0.65 eV below the median of 3 series of measurements (whose values span 0.1 eV), and the barrier for holes is 1.12 eV above the median of 6 series of measurements (whose values span 0.6 eV). In the check's Hf₀.₉Si₀.₁O₂ on Si, the insulator's conduction edge over the channel's valence edge is 0.25 eV below one group's measured value, and the barrier for holes is 0.63 eV above one group's measured value. This design may miss by another amount.", "this_stack": {"electron_barrier_ev": 1.8, "hole_barrier_ev": 3.272, "r2scan_gap_at_one_k_point_ev": 1.219}, "mean_of_all_stacks": {"electron_barrier_ev": 1.671, "hole_barrier_ev": 3.401, "percent_with_a_gap": 90.0}, "partly_crystallised": false, "strongest_bragg_peak_of_the_cations": 0.276, "mean_atom_of_the_channel_faces": {"bonds_to_insulator_anions": 2.0, "bonds_to_insulator_cations": 0.0, "bonds_along_the_face": 0.0, "share_with_under_four_bonds": 0.0}, "largest_force_left_ev_angstrom": 0.083, "quench_ps": 13.8, "structure_from_learned_potential": {"lattice_angstrom": [[10.88, 0.0, 0.0], [0.0, 10.88, 0.0], [0.0, 0.0, 29.997]], "sites_fractional": [["Si", 0.9826, 0.9738, 0.4508], ["Si", 0.2758, 0.2707, 0.4582], ["Si", 0.0324, 0.5012, 0.4595], ["Si", 0.2286, 0.7191, 0.4557], ["Si", 0.5306, 0.0145, 0.453], ["Si", 0.7433, 0.2152, 0.4568], ["Si", 0.4895, 0.4729, 0.4568], ["Si", 0.7711, 0.7725, 0.4569], ["Si", 0.135, 0.3715, 0.4089], ["Si", 0.3773, 0.1217, 0.4125], ["Si", 0.1277, 0.8643, 0.4092], ["Si", 0.3789, 0.6181, 0.4114], ["Si", 0.6347, 0.3676, 0.4125], ["Si", 0.878, 0.1179, 0.4064], ["Si", 0.6319, 0.8719, 0.4075], ["Si", 0.8775, 0.6145, 0.4161], ["Si", 0.0026, 0.2505, 0.3638], ["Si", 0.2504, 0.9989, 0.3652], ["Si", 0.9957, 0.7435, 0.3649], ["Si", 0.2529, 0.5004, 0.3629], ["Si", 0.5007, 0.2492, 0.3651], ["Si", 0.7504, 0.9987, 0.3611], ["Si", 0.4996, 0.7474, 0.3646], ["Si", 0.7519, 0.499, 0.3661], ["Si", 0.125, 0.125, 0.3173], ["Si", 0.375, 0.375, 0.3173], ["Si", 0.125, 0.625, 0.3173], ["Si", 0.375, 0.875, 0.3173], ["Si", 0.625, 0.125, 0.3173], ["Si", 0.875, 0.375, 0.3173], ["Si", 0.625, 0.625, 0.3173], ["Si", 0.875, 0.875, 0.3173], ["Si", 0.0, 0.0, 0.272], ["Si", 0.25, 0.25, 0.272], ["Si", 0.0, 0.5, 0.272], ["Si", 0.25, 0.75, 0.272], ["Si", 0.5, 0.0, 0.272], ["Si", 0.75, 0.25, 0.272], ["Si", 0.5, 0.5, 0.272], ["Si", 0.75, 0.75, 0.272], ["Si", 0.125, 0.375, 0.2267], ["Si", 0.375, 0.125, 0.2267], ["Si", 0.125, 0.875, 0.2267], ["Si", 0.375, 0.625, 0.2267], ["Si", 0.625, 0.375, 0.2267], ["Si", 0.875, 0.125, 0.2267], ["Si", 0.625, 0.875, 0.2267], ["Si", 0.875, 0.625, 0.2267], ["Si", 0.0, 0.25, 0.1813], ["Si", 0.25, 0.0, 0.1813], ["Si", 0.0, 0.75, 0.1813], ["Si", 0.25, 0.5, 0.1813], ["Si", 0.5, 0.25, 0.1813], ["Si", 0.75, 0.0, 0.1813], ["Si", 0.5, 0.75, 0.1813], ["Si", 0.75, 0.5, 0.1813], ["Si", 0.125, 0.125, 0.136], ["Si", 0.375, 0.375, 0.136], ["Si", 0.125, 0.625, 0.136], ["Si", 0.375, 0.875, 0.136], ["Si", 0.625, 0.125, 0.136], ["Si", 0.875, 0.375, 0.136], ["Si", 0.625, 0.625, 0.136], ["Si", 0.875, 0.875, 0.136], ["Si", 0.9999, 0.9984, 0.0892], ["Si", 0.2469, 0.2545, 0.0892], ["Si", 0.0032, 0.4995, 0.089], ["Si", 0.2481, 0.752, 0.0894], ["Si", 0.4977, 0.0037, 0.0886], ["Si", 0.7511, 0.2482, 0.089], ["Si", 0.5056, 0.4979, 0.0933], ["Si", 0.7472, 0.7532, 0.0917], ["Si", 0.1327, 0.3855, 0.0397], ["Si", 0.3679, 0.1276, 0.043], ["Si", 0.122, 0.8722, 0.0414], ["Si", 0.3897, 0.6292, 0.0501], ["Si", 0.6288, 0.3808, 0.0455], ["Si", 0.8765, 0.1248, 0.0422], ["Si", 0.6299, 0.8814, 0.0444], ["Si", 0.871, 0.6261, 0.0479], ["Si", 0.0151, 0.2395, 0.9979], ["Si", 0.2184, 0.0254, 0.9969], ["Si", 0.9755, 0.7552, 0.9992], ["Si", 0.2995, 0.4967, 0.0], ["Si", 0.4871, 0.2715, 0.0033], ["Si", 0.7765, 0.9732, 0.996], ["Si", 0.5249, 0.7351, 0.0024], ["Si", 0.7325, 0.5273, 0.9991], ["O", 0.5145, 0.2989, 0.8633], ["Hf", 0.5829, 0.1563, 0.9024], ["O", 0.6517, 0.6788, 0.6006], ["Hf", 0.3817, 0.8724, 0.5438], ["Mg", 0.7821, 0.3913, 0.8026], ["Hf", 0.2508, 0.3289, 0.707], ["Hf", 0.1422, 0.3671, 0.5532], ["O", 0.4124, 0.3283, 0.7439], ["O", 0.2752, 0.4632, 0.6678], ["O", 0.0124, 0.4222, 0.5062], ["Hf", 0.2634, 0.0599, 0.8871], ["O", 0.2024, 0.6883, 0.8826], ["O", 0.1129, 0.6308, 0.718], ["O", 0.5662, 0.8793, 0.6854], ["O", 0.1294, 0.6129, 0.4719], ["Hf", 0.9465, 0.6163, 0.6046], ["Hf", 0.016, 0.1933, 0.6373], ["Mg", 0.8643, 0.6317, 0.9053], ["O", 0.4408, 0.7072, 0.8377], ["O", 0.2388, 0.7877, 0.7958], ["O", 0.7883, 0.4947, 0.9496], ["O", 0.9383, 0.2969, 0.8382], ["O", 0.7909, 0.2481, 0.7577], ["Hf", 0.4966, 0.763, 0.6348], ["O", 0.3066, 0.1687, 0.6773], ["O", 0.3346, 0.7184, 0.669], ["O", 0.2928, 0.4696, 0.5611], ["O", 0.2528, 0.978, 0.948], ["O", 0.3859, 0.9674, 0.6365], ["O", 0.0944, 0.5788, 0.8121], ["Hf", 0.3262, 0.128, 0.6057], ["O", 0.5645, 0.1605, 0.7861], ["O", 0.0033, 0.671, 0.9562], ["Hf", 0.6075, 0.601, 0.8457], ["Hf", 0.6638, 0.5175, 0.6397], ["O", 0.3524, 0.084, 0.823], ["O", 0.5754, 0.1407, 0.6908], ["O", 0.6866, 0.7297, 0.8825], ["O", 0.2112, 0.2514, 0.5064], ["O", 0.4722, 0.5219, 0.6179], ["O", 0.3931, 0.3814, 0.9783], ["Hf", 0.4187, 0.2558, 0.8079], ["Hf", 0.9744, 0.2673, 0.7425], ["O", 0.5529, 0.8805, 0.5832], ["Hf", 0.9158, 0.1041, 0.5445], ["O", 0.3448, 0.9254, 0.7403], ["O", 0.6322, 0.6507, 0.7778], ["O", 0.3895, 0.3667, 0.4722], ["Hf", 0.9741, 0.625, 0.7556], ["Mg", 0.8421, 0.3864, 0.5445], ["Hf", 0.9503, 0.941, 0.7352], ["O", 0.9206, 0.7878, 0.878], ["O", 0.7282, 0.0016, 0.945], ["O", 0.1966, 0.4111, 0.903], ["O", 0.5405, 0.5129, 0.5071], ["O", 0.6126, 0.4137, 0.6931], ["O", 0.9982, 0.8116, 0.7839], ["O", 0.282, 0.7815, 0.4997], ["O", 0.7724, 0.009, 0.5541], ["Mg", 0.1225, 0.5681, 0.9251], ["Mg", 0.2866, 0.6075, 0.8097], ["O", 0.3645, 0.6141, 0.751], ["O", 0.0067, 0.0375, 0.6017], ["Hf", 0.9948, 0.1102, 0.839], ["O", 0.1118, 0.7123, 0.6172], ["O", 0.314, 0.4111, 0.8322], ["O", 0.7121, 0.7469, 0.5078], ["Mg", 0.6818, 0.587, 0.5389], ["O", 0.8132, 0.2413, 0.5049], ["Hf", 0.6721, 0.8001, 0.7345], ["Mg", 0.6801, 0.0267, 0.8014], ["Hf", 0.1107, 0.3968, 0.842], ["Hf", 0.3745, 0.3861, 0.9018], ["O", 0.6663, 0.4243, 0.5778], ["O", 0.4873, 0.9437, 0.4968], ["O", 0.8427, 0.5328, 0.6485], ["O", 0.1734, 0.2363, 0.6028], ["O", 0.4756, 0.5462, 0.8945], ["O", 0.5724, 0.2079, 0.966], ["Hf", 0.4745, 0.4146, 0.5651], ["Mg", 0.0388, 0.8724, 0.6289], ["O", 0.8758, 0.8627, 0.9828], ["O", 0.1458, 0.2002, 0.8624], ["O", 0.0212, 0.0444, 0.4967], ["O", 0.6116, 0.999, 0.8673], ["O", 0.7533, 0.4905, 0.8584], ["O", 0.5987, 0.4193, 0.7856], ["Hf", 0.5231, 0.5352, 0.7385], ["O", 0.632, 0.1187, 0.468], ["O", 0.0904, 0.8806, 0.6952], ["O", 0.2794, 0.0112, 0.5593], ["O", 0.741, 0.2312, 0.8915], ["O", 0.6278, 0.6315, 0.9884], ["O", 0.2828, 0.5837, 0.9562], ["O", 0.9129, 0.4514, 0.7596], ["O", 0.1424, 0.3203, 0.7697], ["Hf", 0.6214, 0.2636, 0.7338], ["O", 0.0855, 0.4888, 0.5999], ["O", 0.4456, 0.2427, 0.5814], ["O", 0.9472, 0.112, 0.6934], ["O", 0.1178, 0.1347, 0.9866], ["O", 0.0098, 0.0914, 0.7747], ["O", 0.9527, 0.2858, 0.9519], ["O", 0.1045, 0.9659, 0.8599], ["Hf", 0.854, 0.3673, 0.9042], ["O", 0.567, 0.8874, 0.7833], ["Hf", 0.3756, 0.7198, 0.9035], ["Hf", 0.4413, 0.0208, 0.6946], ["Hf", 0.2551, 0.5909, 0.6186], ["O", 0.9873, 0.4943, 0.8873], ["O", 0.8797, 0.8724, 0.4683], ["Hf", 0.7619, 0.9005, 0.8889], ["O", 0.5942, 0.6508, 0.6884], ["O", 0.4626, 0.7838, 0.957], ["O", 0.8797, 0.7984, 0.6037], ["O", 0.8385, 0.0121, 0.8437], ["O", 0.85, 0.7427, 0.7242], ["O", 0.3751, 0.1908, 0.912], ["O", 0.8563, 0.5652, 0.551], ["Hf", 0.2363, 0.7664, 0.7219], ["Hf", 0.3971, 0.8912, 0.808], ["O", 0.9362, 0.2668, 0.5821], ["Hf", 0.7276, 0.8395, 0.5676], ["Hf", 0.0815, 0.7869, 0.8435], ["O", 0.7711, 0.9582, 0.7478], ["O", 0.3558, 0.8955, 0.8757], ["O", 0.3675, 0.7242, 0.5857], ["O", 0.0652, 0.3151, 0.6863]]}, "structure_after_r2scan": {"lattice_angstrom": [[10.88, 0.0, 0.0], [0.0, 10.88, 0.0], [0.0, 0.0, 29.997]], "sites_fractional": [["Si", 0.98, 0.9772, 0.4496], ["Si", 0.2725, 0.2763, 0.4571], ["Si", 0.0306, 0.5084, 0.4576], ["Si", 0.227, 0.725, 0.4541], ["Si", 0.5286, 0.0166, 0.4517], ["Si", 0.7398, 0.2179, 0.4544], ["Si", 0.4865, 0.4769, 0.455], ["Si", 0.7688, 0.7763, 0.4557], ["Si", 0.1326, 0.3756, 0.4083], ["Si", 0.3736, 0.1236, 0.4128], ["Si", 0.1259, 0.8684, 0.4084], ["Si", 0.3774, 0.6224, 0.411], ["Si", 0.6326, 0.3713, 0.4117], ["Si", 0.8768, 0.1208, 0.4055], ["Si", 0.6298, 0.8742, 0.4067], ["Si", 0.8743, 0.6173, 0.4158], ["Si", 0.0028, 0.2518, 0.3632], ["Si", 0.2503, 0.0001, 0.3645], ["Si", 0.9952, 0.745, 0.3646], ["Si", 0.2533, 0.5019, 0.3625], ["Si", 0.4991, 0.2492, 0.365], ["Si", 0.7504, 0.9993, 0.3606], ["Si", 0.4995, 0.7484, 0.3638], ["Si", 0.7516, 0.4999, 0.3652], ["Si", 0.125, 0.125, 0.3173], ["Si", 0.375, 0.375, 0.3173], ["Si", 0.125, 0.625, 0.3173], ["Si", 0.375, 0.875, 0.3173], ["Si", 0.625, 0.125, 0.3173], ["Si", 0.875, 0.375, 0.3173], ["Si", 0.625, 0.625, 0.3173], ["Si", 0.875, 0.875, 0.3173], ["Si", 0.0, 0.0, 0.272], ["Si", 0.25, 0.25, 0.272], ["Si", 0.0, 0.5, 0.272], ["Si", 0.25, 0.75, 0.272], ["Si", 0.5, 0.0, 0.272], ["Si", 0.75, 0.25, 0.272], ["Si", 0.5, 0.5, 0.272], ["Si", 0.75, 0.75, 0.272], ["Si", 0.125, 0.375, 0.2267], ["Si", 0.375, 0.125, 0.2267], ["Si", 0.125, 0.875, 0.2267], ["Si", 0.375, 0.625, 0.2267], ["Si", 0.625, 0.375, 0.2267], ["Si", 0.875, 0.125, 0.2267], ["Si", 0.625, 0.875, 0.2267], ["Si", 0.875, 0.625, 0.2267], ["Si", 0.0, 0.25, 0.1813], ["Si", 0.25, 0.0, 0.1813], ["Si", 0.0, 0.75, 0.1813], ["Si", 0.25, 0.5, 0.1813], ["Si", 0.5, 0.25, 0.1813], ["Si", 0.75, 0.0, 0.1813], ["Si", 0.5, 0.75, 0.1813], ["Si", 0.75, 0.5, 0.1813], ["Si", 0.125, 0.125, 0.136], ["Si", 0.375, 0.375, 0.136], ["Si", 0.125, 0.625, 0.136], ["Si", 0.375, 0.875, 0.136], ["Si", 0.625, 0.125, 0.136], ["Si", 0.875, 0.375, 0.136], ["Si", 0.625, 0.625, 0.136], ["Si", 0.875, 0.875, 0.136], ["Si", 0.9985, 0.9986, 0.0887], ["Si", 0.2455, 0.2548, 0.0886], ["Si", 0.0016, 0.4997, 0.0891], ["Si", 0.2471, 0.7528, 0.0893], ["Si", 0.4964, 0.004, 0.0885], ["Si", 0.7499, 0.2485, 0.0888], ["Si", 0.504, 0.4989, 0.0928], ["Si", 0.7454, 0.7537, 0.0914], ["Si", 0.1275, 0.3847, 0.0385], ["Si", 0.3651, 0.1261, 0.0423], ["Si", 0.1202, 0.8713, 0.0406], ["Si", 0.3852, 0.6286, 0.0491], ["Si", 0.6254, 0.3793, 0.0448], ["Si", 0.8724, 0.1237, 0.0414], ["Si", 0.6249, 0.8801, 0.0434], ["Si", 0.868, 0.6245, 0.0477], ["Si", 0.0099, 0.2378, 0.9966], ["Si", 0.2143, 0.0261, 0.996], ["Si", 0.9715, 0.7538, 0.9991], ["Si", 0.2944, 0.494, 0.9997], ["Si", 0.4827, 0.2702, 0.0025], ["Si", 0.7728, 0.9707, 0.9955], ["Si", 0.5195, 0.7332, 0.0012], ["Si", 0.7269, 0.5276, 0.9995], ["O", 0.4997, 0.3073, 0.8616], ["Hf", 0.5696, 0.1627, 0.899], ["O", 0.6472, 0.6828, 0.5991], ["Hf", 0.3748, 0.8844, 0.5425], ["Mg", 0.7728, 0.3922, 0.8024], ["Hf", 0.24, 0.3358, 0.706], ["Hf", 0.1332, 0.375, 0.5517], ["O", 0.4021, 0.3351, 0.7444], ["O", 0.2662, 0.4667, 0.6652], ["O", 0.0059, 0.4308, 0.5044], ["Hf", 0.2507, 0.0594, 0.8857], ["O", 0.1923, 0.6864, 0.881], ["O", 0.0973, 0.6336, 0.7159], ["O", 0.5514, 0.8801, 0.6817], ["O", 0.1278, 0.619, 0.4707], ["Hf", 0.9357, 0.6226, 0.6039], ["Hf", 0.0032, 0.2006, 0.636], ["Mg", 0.8498, 0.6296, 0.9031], ["O", 0.4283, 0.709, 0.835], ["O", 0.2246, 0.7897, 0.7938], ["O", 0.7809, 0.4915, 0.9498], ["O", 0.927, 0.2971, 0.8355], ["O", 0.7772, 0.2535, 0.7554], ["Hf", 0.4862, 0.7583, 0.6316], ["O", 0.2962, 0.1774, 0.6764], ["O", 0.3218, 0.7227, 0.6673], ["O", 0.2818, 0.4804, 0.5591], ["O", 0.2485, 0.9786, 0.9468], ["O", 0.371, 0.9802, 0.6332], ["O", 0.0792, 0.5836, 0.8104], ["Hf", 0.3164, 0.141, 0.6037], ["O", 0.5513, 0.1711, 0.7872], ["O", 0.9967, 0.6713, 0.9553], ["Hf", 0.5936, 0.5971, 0.8422], ["Hf", 0.6552, 0.5208, 0.6392], ["O", 0.3382, 0.0828, 0.8206], ["O", 0.5621, 0.1417, 0.6915], ["O", 0.6702, 0.7312, 0.8782], ["O", 0.2062, 0.2617, 0.5053], ["O", 0.4619, 0.5401, 0.6158], ["O", 0.3874, 0.3791, 0.978], ["Hf", 0.3991, 0.258, 0.8079], ["Hf", 0.9633, 0.2691, 0.7418], ["O", 0.543, 0.8826, 0.5824], ["Hf", 0.9093, 0.1104, 0.5427], ["O", 0.3306, 0.9261, 0.7374], ["O", 0.6181, 0.6608, 0.7751], ["O", 0.3876, 0.3705, 0.471], ["Hf", 0.9606, 0.6284, 0.7542], ["Mg", 0.8323, 0.3908, 0.5431], ["Hf", 0.9367, 0.9431, 0.7347], ["O", 0.9065, 0.7854, 0.876], ["O", 0.7245, 0.9962, 0.944], ["O", 0.1815, 0.4075, 0.9021], ["O", 0.5346, 0.5206, 0.5054], ["O", 0.5983, 0.4168, 0.6918], ["O", 0.9847, 0.8136, 0.7832], ["O", 0.2778, 0.7935, 0.4976], ["O", 0.7673, 0.0131, 0.5507], ["Mg", 0.1122, 0.5663, 0.9245], ["Mg", 0.2732, 0.61, 0.8088], ["O", 0.3498, 0.6152, 0.7491], ["O", 0.9988, 0.0449, 0.6004], ["Hf", 0.9806, 0.1097, 0.8383], ["O", 0.0998, 0.7198, 0.6157], ["O", 0.2981, 0.4153, 0.8315], ["O", 0.709, 0.7527, 0.5066], ["Mg", 0.6749, 0.594, 0.5383], ["O", 0.8087, 0.2466, 0.5027], ["Hf", 0.6585, 0.8061, 0.7319], ["Mg", 0.666, 0.0317, 0.7998], ["Hf", 0.0979, 0.397, 0.841], ["Hf", 0.36, 0.391, 0.9022], ["O", 0.6546, 0.4319, 0.5773], ["O", 0.489, 0.9457, 0.4963], ["O", 0.8326, 0.5363, 0.6478], ["O", 0.1609, 0.2435, 0.6012], ["O", 0.4632, 0.5483, 0.8917], ["O", 0.562, 0.21, 0.9626], ["Hf", 0.4635, 0.4279, 0.5635], ["Mg", 0.027, 0.8795, 0.6279], ["O", 0.8737, 0.8622, 0.9832], ["O", 0.1336, 0.2, 0.86], ["O", 0.0161, 0.0487, 0.4957], ["O", 0.5982, 0.0031, 0.8659], ["O", 0.7438, 0.4946, 0.858], ["O", 0.5898, 0.434, 0.7859], ["Hf", 0.5109, 0.5407, 0.737], ["O", 0.6283, 0.123, 0.4662], ["O", 0.0764, 0.8839, 0.6942], ["O", 0.2786, 0.0302, 0.5546], ["O", 0.7286, 0.2356, 0.8872], ["O", 0.6248, 0.6325, 0.9866], ["O", 0.278, 0.5729, 0.9533], ["O", 0.902, 0.4542, 0.7585], ["O", 0.1323, 0.3214, 0.7687], ["Hf", 0.6061, 0.2674, 0.7332], ["O", 0.0746, 0.4959, 0.5986], ["O", 0.4364, 0.2589, 0.582], ["O", 0.9346, 0.1176, 0.6922], ["O", 0.1141, 0.1351, 0.9841], ["O", 0.9966, 0.0927, 0.7741], ["O", 0.9442, 0.2808, 0.9503], ["O", 0.0908, 0.9658, 0.8594], ["Hf", 0.8437, 0.3674, 0.9042], ["O", 0.551, 0.8964, 0.7795], ["Hf", 0.3663, 0.7201, 0.9017], ["Hf", 0.4279, 0.0217, 0.692], ["Hf", 0.2422, 0.5987, 0.6171], ["O", 0.9754, 0.4937, 0.886], ["O", 0.8778, 0.8752, 0.4667], ["Hf", 0.7461, 0.8997, 0.887], ["O", 0.5836, 0.6529, 0.6865], ["O", 0.4551, 0.7798, 0.9556], ["O", 0.8694, 0.8048, 0.6023], ["O", 0.8254, 0.0096, 0.8415], ["O", 0.8378, 0.7493, 0.7221], ["O", 0.3615, 0.1944, 0.9081], ["O", 0.849, 0.569, 0.5503], ["Hf", 0.2226, 0.7687, 0.7203], ["Hf", 0.3828, 0.8919, 0.806], ["O", 0.9231, 0.2729, 0.5813], ["Hf", 0.7181, 0.8468, 0.5661], ["Hf", 0.0679, 0.7859, 0.8428], ["O", 0.7571, 0.9635, 0.7458], ["O", 0.3431, 0.8956, 0.8736], ["O", 0.3521, 0.7347, 0.5838], ["O", 0.0557, 0.3191, 0.6858]]}, "definitions": "The barrier for holes is the channel's valence edge less the insulator's, and that for electrons is the insulator's conduction edge less the channel's. By our own rule, the glass's valence edge passes over one filled level for every 20 anions, which in oxides usually puts it 0.2 to 0.7 eV under the highest, and with nitrogen can put it further. Its conduction edge passes over up to as many empty levels that are spread over fewer than ten atoms.", "run_times": ["r²SCAN and HSE06 on the channel's crystal in our DFT code (8 atoms): 26 s on 16 vCPUs (Intel Xeon).", "melt, quench and vibrations of the glass with PET-MAD, 6 runs (98 atoms): 1,162 to 2,651 s each on 4 vCPUs (AMD EPYC, Intel Xeon).", "r²SCAN relaxation of the glass in our DFT code, 6 runs (98 atoms): 187 to 298 s each on 16 vCPUs (AMD EPYC).", "levels of the glass in our DFT code, once with HSE06 and twice with dielectric-dependent PBE0, 6 runs (98 atoms): 358 to 426 s each on 16 vCPUs (AMD EPYC).", "melt and quench of the insulator on the channel with PET-MAD, 10 runs (216 atoms): 717 to 1,215 s each on 16 vCPUs (AMD EPYC, Intel Xeon).", "r²SCAN relaxation of the stack in our DFT code, 10 runs (216 atoms): 126 to 201 s each on 16 vCPUs (AMD EPYC, Intel Xeon)."]}